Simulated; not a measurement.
{"formula": "AlPSeS3", "space_group": "P1", "property": "effective masses", "method": {"name": "r²SCAN without spin–orbit coupling or phonons, as the bare bands' conductivity masses, averaged over each edge's carriers at 300 K", "program": "The DFT code and BoltzTraP2 26.3.1", "known_error": "In our tests against HSE06 with spin–orbit coupling, r²SCAN's mean masses were 8% off for the electrons of 12 semiconductors and 13% off for the holes of nine, which were mostly too light."}, "notes": ["A carrier's mass is the harmonic mean over directions.", "The distance to the next band is the least at one k-point, among the states within 0.1 eV of the edge.", "Coordinates of k are in the reciprocal axes of the conventional cell.", "The remaining notes are on the crystal's structure and ground state.", "The gap in r²SCAN is typically 20 to 30% too narrow, by our tests."], "values": {"electron_mass_mₑ": 0.83, "electron_masses_by_direction_mₑ": {"at 11° from the normal to the ab plane": 0.56, "at 8° from a": 1.0, "at 10° from b": 1.2}, "electron_density_of_states_mass_mₑ": 0.86, "effective_density_of_conduction_states_at_300_K_per_cm3": 2e+19, "conduction_bottom_at": "zone-boundary point k = (0, 0, 0.5)", "distance_to_the_next_conduction_band_eV": 1.26, "hole_mass_mₑ": 1.4, "hole_masses_by_direction_mₑ": {"at 13° from [1−11]": 0.94, "at 16° from [1−1−1]": 1.5, "at 23° from [111]": 2.3}, "hole_density_of_states_mass_mₑ": 1.7, "effective_density_of_valence_states_at_300_K_per_cm3": 5.4e+19, "valence_top_at": "zone-boundary point k = (0.5, −0.5, 0)", "distance_to_the_next_valence_band_eV": 0.51}, "structure": {"cell": {"a": 5.64, "b": 5.745, "c": 5.917, "alpha": 117.84, "beta": 118.35, "gamma": 89.97}, "sites": [["Al", "1a", 0, 0, 0], ["P", "1a", 0.256, 0.7638, 0.5078], ["Se", "1a", 0.8875, 0.4089, 0.2497], ["S", "1a", 0.1552, 0.0951, 0.7521], ["S", "1a", 0.3489, 0.8582, 0.2584], ["S", "1a", 0.5971, 0.6664, 0.7526]], "relaxed_in": "r²SCAN", "starting_structure": "a calculated one from the Open Quantum Materials Database"}, "ground_state": {"method": "r²SCAN", "program": "dft", "energy_above_hull_meV_per_atom": 20, "magnetic_order": "none"}, "run_times": {"this_property": ["r²SCAN single point with band energies (6 atoms, 4×4×4 k-mesh, bands at 197 k-points): 17 s on 4 vCPUs (AMD EPYC).", "r²SCAN single point with band energies, 4 runs (6 atoms, 4×4×4 k-mesh): from 7 s (bands at 261 k-points) to 8 s (bands at 320 k-points) on 16 vCPUs (AMD EPYC), summing to 30 s.", "BoltzTraP2, band interpolation and Boltzmann transport (6 atoms, 3 bands, 708 irreducible k-points): 15 s on 4 vCPUs (Intel Xeon).", "Together these used 10 vCPU-minutes."]}}